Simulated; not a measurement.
{"formula": "Hf5CN4", "space_group": "R-3m", "property": "Bader charges", "method": {"name": "r²SCAN, with Bader's analysis of the density", "program": "our DFT code", "known_error": "In our tests on over 100 crystals, our DFT code's and VASP's mean charges of an element differed by 0.01 e in the median, and by about 0.3 e at most, in perchlorates, where our DFT code's match a calculation with all the electrons."}, "notes": ["Sites are numbered by element in the order of the structure's list, and are given only where an element's atoms differ by 0.05 e or more.", "A Bader charge is not an oxidation state: in a salt it's usually smaller, and in an alloy it also counts how the atoms share the space.", "Our own script averages the atoms' charges, and gives any maximum of the density on a bond between two like atoms of a non-metal or metalloid to those atoms.", "Electrons between the atoms, as in an electride, count as an atom's unless the density has a maximum there.", "The values leave out spin–orbit coupling.", "The remaining notes are on the crystal's structure and ground state.", "Another structure of this formula, one from Alexandria in space group I4/m, lies 16 meV per atom below the crystal."], "values": {"mean_charges_e": {"Hf": 2.05, "C": -2.23, "N": -2.0}, "charges_of_unlike_sites_e": {"Hf1": 1.99, "Hf2": 2.03, "Hf3": 2.09, "N1": -1.98, "N2": -2.03}, "mean_basin_volumes_Å3": {"Hf": 11.1, "C": 13.3, "N": 12.3}}, "structure": {"cell": {"a": 3.221, "c": 39.337}, "sites": [["Hf", "3a", 0, 0, 0], ["Hf", "6c", 0, 0, 0.1995], ["Hf", "6c", 0, 0, 0.3992], ["C", "3b", 0, 0, 0.5], ["N", "6c", 0, 0, 0.0984], ["N", "6c", 0, 0, 0.2999]], "relaxed_in": "r²SCAN", "starting_structure": "a calculated one, made by putting other elements into a structure from the Materials Project or the Crystallography Open Database and relaxing it with the learned potential PET-OMat"}, "ground_state": {"method": "r²SCAN", "program": "our DFT code", "energy_above_hull_meV_per_atom": 28, "magnetic_order": "none"}, "run_times": {"this_property": ["Our DFT code, r²SCAN single point with Bader charges (10 atoms, 675 k-points): 16 s on 4 vCPUs (AMD EPYC)."]}}